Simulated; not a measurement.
{"material": "amorphous SiO₂/largely crystalline HfO₂ with an oxide layer of 75% Sr and 25% Zr", "family": "dipole layers between amorphous silica and largely crystalline hafnia", "design": {"dopant": "Sr", "codopant": "Zr", "share": 25}, "added_cations_1e14_per_cm2": {"Sr": 5.44, "Zr": 1.81}, "method": "Learned potentials made this structure. NEP89 quenched the two films, and PET-MAD relaxed them, and then, with every mass set to 25 u, melted the middle of the stack at 5000 K, held it at 3200 K for 4.5 ps, cooled it to 1400 K in 9 ps and then to 100 K, and relaxed it. r²SCAN at 500 eV (PAW, Γ point, dipole correction) then relaxed it for up to 12 steps, towards 0.12 eV/Å. Atoms tagged 0 stayed where the potentials put them, and those tagged 2 moved as one body. The undoped stacks' and crystalline oxides' values were calculated beforehand in the DFT code, with the same PAW files. A threshold shift is the vacuum step of a blank, which is the same stack with a layer of HfO₂, less this stack's.", "check_against_measurements": "This method missed its check: for six elements, differences between mean shifts were 0.32 V off, where 0.25 was allowed and predicting no change gives 0.44. That supports a large change's direction, and not its size. The other quantities are unchecked. Measured with Sr alone, in other stacks: the most negative of five caps of unknown dose (Kirsch et al., Applied Physics Letters, 2008), whose shifts were 0.25 to 0.6 V in size (Sivasubramani et al., VLSI Symposium 2007). No measured shift was compared for Zr.", "limits": "There is no silicon channel, gate metal or fixed charge, and the layer was put at the interface by hand. The potentials have no explicit long-range electrostatics. PET-MAD's energies favour large dipoles more than r²SCAN's do, so it probably exaggerates differences between layers. The slab's free faces can set its gap. The melt's height is fixed by an assumed volume for each oxide, which the added thickness mostly repeats.", "note": "This is one small glass. Its step scatters from glass to glass by 0.6 to 1.2 V, depending on the layer, so only the mean of many is a prediction. A state's shares are as the DFT code divides it among the atoms, and another division would give other shares.", "zero_of_the_shifts": "The blank only adds HfO₂ to HfO₂, which should shift nothing, yet its vacuum step lies 0.26 ± 0.05 V from that of the stack with no layer, for an unknown cause. So the zero of these shifts is unsure by about that much, and those from the blank were mostly more negative than the measured ones.", "threshold_shift_of_all_cells_V": {"mean": -1.057, "standard_error": 0.075, "cells": 128, "mean_from_the_stack_with_no_layer": -0.793}, "r2SCAN": {"vacuum_step_hafnia_less_silica_eV": 0.574, "slab_gap_eV": 3.138, "highest_filled_state_shares": {"O": 0.94, "Si": 0.0, "Hf": 0.04, "Zr": 0.0, "Sr": 0.02}, "lowest_empty_state_shares": {"O": 0.69, "Si": 0.24, "Hf": 0.0, "Zr": 0.0, "Sr": 0.07}, "threshold_shift_V": -2.502, "largest_force_left_eV_per_angstrom": 0.1, "dopants": {"Sr": {"effective_coordination_number": 5.02, "oxygen_bond_angstrom": 2.521, "share_of_its_oxygens_on_Si": 0.59, "share_of_its_oxygens_on_Hf": 0.48}, "Zr": {"effective_coordination_number": 5.0, "oxygen_bond_angstrom": 2.051, "share_of_its_oxygens_on_Si": 0.2, "share_of_its_oxygens_on_Hf": 0.7}}, "Si_O_Si_bridges": 43, "oxygens_on_one_Si": 10, "O_O_bonds": 0}, "structure_from_the_learned_potentials": {"cell_angstrom": [10.5, 10.5, 29.0], "elements": "O O O O Si O O Si Si Si O O Si O O O O Si Si O O O O O Si Si O Si O O O O O Si Si Si O Si Si Si Si O O O O O O Si O O O O O O O O O O Si Si Si O O Si O O Si O O O Si O O O O O Hf O O Hf O O O O Hf O O O O O O O Hf O Hf O Hf O O Hf O O Hf Hf Hf Hf O Hf Hf O O Hf O O Hf O O O O O O Hf Hf O Hf O O O O O Hf Hf Hf O O Hf O Hf O O Hf O O O O Zr O O O O Sr O Sr O Zr Sr O Sr O O Sr Sr", "tags": "101101000001100010010001011001010111111110001101100101011110111010010001211112222122122111112211122211121112211212122121211121121212222212211222111111111111111111", "positions_angstrom": [[1.937, 5.733, 10.668], [8.428, 9.501, 7.351], [0.7, 2.651, 9.828], [0.705, 1.98, 12.988], [6.46, 1.243, 5.874], [9.57, 10.307, 13.4], [7.334, 5.438, 5.591], [0.918, 10.482, 6.388], [5.293, 10.36, 8.119], [8.407, 6.592, 6.05], [3.147, 2.494, 5.957], [0.09, 7.981, 14.208], [7.58, 8.04, 11.15], [2.041, 4.934, 5.928], [6.105, 4.55, 7.841], [6.341, 0.931, 7.467], [5.266, 0.057, 9.714], [0.314, 2.493, 8.201], [7.405, 8.448, 8.046], [2.314, 10.239, 9.789], [0.814, 1.424, 7.111], [8.409, 8.034, 5.219], [5.873, 8.886, 7.658], [4.914, 5.241, 10.069], [0.693, 5.272, 6.795], [5.075, 1.4, 10.589], [6.34, 1.671, 11.515], [3.574, 0.929, 6.003], [9.287, 2.164, 8.594], [4.854, 2.697, 9.651], [3.861, 0.274, 7.478], [3.698, 1.117, 11.484], [2.281, 0.068, 5.49], [1.711, 8.984, 8.957], [5.011, 8.336, 12.628], [0.14, 0.604, 12.464], [7.437, 2.603, 13.678], [1.719, 6.706, 9.44], [9.58, 2.135, 10.224], [9.266, 8.711, 13.671], [2.804, 10.218, 11.339], [7.872, 6.982, 7.542], [10.147, 10.115, 5.44], [5.003, 0.852, 5.204], [7.252, 5.608, 15.228], [2.874, 7.807, 8.883], [0.218, 3.897, 7.46], [7.256, 2.886, 12.139], [1.457, 10.106, 12.222], [9.927, 5.966, 6.024], [1.153, 6.205, 8.023], [8.836, 8.12, 12.173], [7.592, 0.254, 5.214], [3.677, 8.907, 11.786], [3.555, 4.084, 7.968], [8.545, 3.044, 11.101], [7.157, 6.473, 10.961], [6.29, 4.271, 12.06], [2.524, 4.874, 15.206], [6.264, 4.364, 6.209], [5.82, 5.674, 11.348], [9.829, 0.754, 11.013], [0.745, 8.016, 9.899], [4.898, 4.13, 8.882], [1.246, 4.043, 15.684], [6.743, 2.852, 5.76], [3.355, 4.049, 6.342], [3.081, 4.517, 13.695], [0.94, 9.397, 7.592], [4.732, 4.597, 5.654], [8.635, 9.6, 5.742], [7.707, 8.602, 9.644], [4.516, 9.533, 21.98], [5.035, 0.732, 16.322], [2.791, 0.051, 17.724], [2.328, 9.598, 15.152], [1.704, 5.99, 19.774], [7.285, 0.787, 23.74], [1.987, 9.531, 21.774], [0.745, 2.533, 23.362], [7.284, 7.789, 23.752], [5.424, 7.714, 16.575], [7.284, 4.282, 23.746], [4.841, 4.287, 23.789], [4.442, 1.031, 18.397], [4.841, 7.781, 23.791], [4.52, 2.535, 21.975], [8.454, 7.751, 20.174], [8.42, 0.749, 20.094], [0.003, 6.833, 17.056], [2.942, 5.971, 18.249], [4.89, 8.782, 14.131], [5.99, 2.534, 23.369], [9.763, 9.533, 21.983], [4.058, 4.27, 18.208], [0.419, 9.385, 17.785], [7.221, 2.416, 19.577], [4.843, 0.786, 23.791], [7.236, 6.042, 21.791], [5.988, 9.533, 23.372], [2.921, 8.183, 17.268], [3.189, 7.894, 20.09], [9.656, 0.749, 18.14], [0.739, 6.034, 23.365], [1.591, 2.52, 19.591], [1.92, 9.636, 19.384], [0.587, 4.411, 19.514], [3.402, 7.783, 22.26], [5.984, 6.034, 23.372], [0.658, 7.728, 19.743], [0.373, 2.339, 17.989], [8.649, 7.785, 22.273], [3.157, 4.242, 20.142], [7.234, 9.535, 21.787], [7.177, 6.132, 19.691], [4.518, 6.036, 21.972], [10.097, 4.287, 23.793], [8.073, 8.641, 14.775], [2.038, 7.787, 23.738], [5.911, 0.838, 19.861], [9.765, 6.037, 21.979], [1.294, 8.055, 16.056], [6.862, 9.572, 19.673], [3.174, 0.795, 20.113], [3.404, 4.285, 22.257], [5.944, 7.758, 19.946], [5.546, 2.904, 18.474], [1.991, 2.536, 21.774], [8.026, 4.295, 20.031], [2.038, 4.28, 23.731], [4.452, 7.479, 18.512], [3.406, 0.784, 22.257], [8.652, 4.286, 22.272], [10.098, 0.785, 23.791], [9.767, 2.537, 21.979], [0.743, 9.531, 23.364], [0.629, 0.627, 19.765], [8.655, 0.785, 22.269], [2.038, 0.782, 23.728], [8.088, 6.554, 17.894], [9.627, 7.958, 18.471], [1.988, 6.04, 21.778], [10.096, 7.782, 23.796], [7.24, 2.539, 21.785], [3.844, 4.519, 16.177], [7.268, 7.237, 16.103], [5.534, 5.66, 18.611], [2.967, 2.578, 18.09], [5.109, 9.505, 18.378], [9.783, 0.69, 16.183], [9.82, 4.35, 17.226], [4.946, 6.665, 12.347], [1.498, 1.538, 15.861], [8.18, 9.45, 18.081], [4.116, 9.448, 16.071], [2.159, 3.465, 11.774], [2.223, 6.506, 15.12], [7.648, 0.75, 15.367], [8.14, 2.143, 17.845], [6.353, 8.831, 11.878], [1.9, 7.173, 12.753], [5.583, 4.148, 14.568]]}, "structure_after_r2SCAN": {"cell_angstrom": [10.5, 10.5, 29.0], "elements": "O O O O Si O O Si Si Si O O Si O O O O Si Si O O O O O Si Si O Si O O O O O Si Si Si O Si Si Si Si O O O O O O Si O O O O O O O O O O Si Si Si O O Si O O Si O O O Si O O O O O Hf O O Hf O O O O Hf O O O O O O O Hf O Hf O Hf O O Hf O O Hf Hf Hf Hf O Hf Hf O O Hf O O Hf O O O O O O Hf Hf O Hf O O O O O Hf Hf Hf O O Hf O Hf O O Hf O O O O Zr O O O O Sr O Sr O Zr Sr O Sr O O Sr Sr", "tags": "101101000001100010010001011001010111111110001101100101011110111010010001211112222122122111112211122211121112211212122121211121121212222212211222111111111111111111", "positions_angstrom": [[1.978, 5.748, 10.625], [8.428, 9.501, 7.351], [0.719, 2.648, 9.805], [0.722, 1.96, 12.869], [6.46, 1.243, 5.874], [9.57, 10.279, 13.273], [7.334, 5.438, 5.591], [0.918, 10.482, 6.388], [5.293, 10.36, 8.119], [8.407, 6.592, 6.05], [3.147, 2.494, 5.957], [0.084, 7.953, 14.091], [7.607, 8.018, 11.093], [2.041, 4.934, 5.928], [6.105, 4.55, 7.841], [6.341, 0.931, 7.467], [5.283, 0.063, 9.706], [0.314, 2.493, 8.201], [7.405, 8.448, 8.046], [2.353, 10.272, 9.741], [0.814, 1.424, 7.111], [8.409, 8.034, 5.219], [5.873, 8.886, 7.658], [4.896, 5.241, 10.057], [0.693, 5.272, 6.795], [5.102, 1.41, 10.577], [6.381, 1.692, 11.472], [3.574, 0.929, 6.003], [9.287, 2.164, 8.594], [4.866, 2.687, 9.616], [3.861, 0.274, 7.478], [3.723, 1.137, 11.464], [2.281, 0.068, 5.49], [1.738, 9.005, 8.947], [5.06, 8.375, 12.539], [0.151, 0.575, 12.374], [7.484, 2.614, 13.628], [1.745, 6.729, 9.418], [9.6, 2.135, 10.212], [9.275, 8.692, 13.554], [2.835, 10.238, 11.299], [7.872, 6.982, 7.542], [10.147, 10.115, 5.44], [5.003, 0.852, 5.204], [7.124, 5.664, 14.904], [2.89, 7.825, 8.827], [0.218, 3.897, 7.46], [7.294, 2.911, 12.101], [1.471, 10.087, 12.136], [9.927, 5.966, 6.024], [1.153, 6.205, 8.023], [8.885, 8.07, 12.065], [7.592, 0.254, 5.214], [3.722, 8.932, 11.694], [3.555, 4.084, 7.968], [8.593, 3.064, 11.084], [7.154, 6.466, 10.875], [6.307, 4.274, 12.004], [2.533, 4.91, 15.011], [6.264, 4.364, 6.209], [5.826, 5.684, 11.323], [9.84, 0.723, 10.923], [0.786, 8.038, 9.89], [4.898, 4.13, 8.882], [1.216, 4.09, 15.388], [6.743, 2.852, 5.76], [3.355, 4.049, 6.342], [3.13, 4.581, 13.51], [0.94, 9.397, 7.592], [4.732, 4.597, 5.654], [8.635, 9.6, 5.742], [7.753, 8.614, 9.608], [4.489, 9.551, 21.682], [5.035, 0.806, 16.06], [2.782, 0.154, 17.365], [2.352, 9.522, 14.888], [1.656, 6.029, 19.479], [7.258, 0.805, 23.441], [1.96, 9.549, 21.476], [0.718, 2.551, 23.064], [7.258, 7.807, 23.453], [5.304, 7.71, 16.352], [7.258, 4.3, 23.448], [4.814, 4.305, 23.49], [4.429, 1.1, 18.135], [4.814, 7.799, 23.493], [4.493, 2.553, 21.677], [8.438, 7.767, 19.87], [8.409, 0.765, 19.781], [0.055, 6.784, 16.894], [2.94, 6.004, 17.984], [4.983, 8.885, 14.015], [5.963, 2.552, 23.07], [9.736, 9.551, 21.684], [4.036, 4.3, 18.0], [0.38, 9.391, 17.476], [7.216, 2.438, 19.284], [4.816, 0.804, 23.493], [7.209, 6.06, 21.492], [5.961, 9.551, 23.074], [2.834, 8.296, 17.196], [3.167, 7.915, 19.833], [9.654, 0.767, 17.86], [0.713, 6.052, 23.066], [1.563, 2.533, 19.321], [1.938, 9.623, 19.054], [0.568, 4.434, 19.226], [3.375, 7.801, 21.961], [5.957, 6.052, 23.074], [0.638, 7.782, 19.464], [0.34, 2.376, 17.71], [8.622, 7.803, 21.975], [3.116, 4.272, 19.864], [7.208, 9.553, 21.488], [7.167, 6.146, 19.41], [4.492, 6.054, 21.674], [10.07, 4.305, 23.495], [8.047, 8.636, 14.606], [2.011, 7.805, 23.44], [5.901, 0.873, 19.579], [9.738, 6.055, 21.68], [1.29, 8.076, 15.903], [6.843, 9.607, 19.388], [3.156, 0.793, 19.804], [3.378, 4.303, 21.958], [5.941, 7.79, 19.66], [5.542, 2.946, 18.201], [1.964, 2.554, 21.476], [8.018, 4.313, 19.712], [2.011, 4.298, 23.433], [4.438, 7.491, 18.292], [3.38, 0.802, 21.959], [8.626, 4.304, 21.973], [10.071, 0.803, 23.493], [9.74, 2.555, 21.681], [0.716, 9.549, 23.065], [0.631, 0.62, 19.43], [8.628, 0.803, 21.97], [2.011, 0.8, 23.429], [8.062, 6.569, 17.581], [9.597, 7.972, 18.191], [1.962, 6.058, 21.48], [10.069, 7.8, 23.497], [7.213, 2.557, 21.486], [3.808, 4.49, 15.98], [7.146, 7.246, 15.859], [5.529, 5.673, 18.356], [2.942, 2.618, 17.841], [5.07, 9.55, 18.097], [9.795, 0.708, 15.909], [9.799, 4.377, 16.955], [4.969, 6.713, 12.28], [1.485, 1.595, 15.612], [8.135, 9.462, 17.766], [4.085, 9.514, 15.919], [2.17, 3.5, 11.706], [2.283, 6.539, 14.991], [7.6, 0.709, 15.237], [8.095, 2.127, 17.528], [6.401, 8.852, 11.784], [1.967, 7.216, 12.695], [5.571, 4.004, 14.512]]}, "run_times": ["melt and quench of 2 cells with the learned potential PET-MAD, 64 runs (162 atoms): 3,407 to 6,170 s each on 4 vCPUs (AMD EPYC).", "r²SCAN relaxation, 128 runs (162 atoms): 111 to 1,262 s each on 16 vCPUs (AMD EPYC, Intel Xeon).", "HSE06 single point, 4 runs (162 atoms): 439 to 702 s each on 16 vCPUs (AMD EPYC)."]}